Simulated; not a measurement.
{"formula": "IrCdTlH6", "space_group": "P312", "property": "band gap", "method": {"name": "HSE06, without phonons or spin–orbit coupling, but for the values that name the coupling", "program": "dft", "known_error": "In our tests on nine compounds of Pd, Pt or Ir without moments, none an oxide, fluoride or chloride, HSE06 missed the measured gap by 0.3 eV on average, either way."}, "notes": ["In our tests on eight semiconductors of Ru or Ir, HSE06's gaps were 0.3 eV wider than measured on average, and r²SCAN's were the nearer in six.", "HSE06's band edges were sought on its k-mesh, at points where the ground state's bands lie at or near their edges, and where its own levels pointed to a narrower gap. So a place that symmetry doesn't fix is usually taken from those bands, and is only rough.", "The change that spin–orbit coupling makes to the gap is from HSE06 made self-consistent with it.", "Coordinates of k are in the reciprocal axes of the conventional cell."], "structure": {"cell": {"a": 4.872, "c": 5.714}, "sites": [["Ir", "1a", 0, 0, 0], ["Cd", "1c", "1/3", "2/3", 0], ["Tl", "1f", "2/3", "1/3", 0.5], ["H", "6l", 0.2785, 0.0277, 0.8167]], "relaxed_in": "r²SCAN", "starting_structure": "a calculated one from the Alexandria database"}, "values": {"band_gap_eV": 2.23, "gap_type": "indirect", "valence_top_at": "near k = (0.15, −0.06, 0.49)", "conduction_bottom_at": "near k = (0.33, 0.33, 0.46)", "least_direct_gap_eV": 3.03, "least_direct_gap_at": "near k = (0.33, 0.33, 0.46)", "band_gap_with_spin_orbit_eV": 1.92, "least_direct_gap_with_spin_orbit_eV": 2.53}, "ground_state": {"method": "r²SCAN", "program": "dft", "energy_above_hull_meV_per_atom": 0, "band_gap_eV": 1.76, "band_gap_with_spin_orbit_eV": 1.46, "magnetic_order": "none"}, "run_times": {"this_property": ["HSE06 single point with band energies, 2 runs (9 atoms): 12 s (48 k-points, bands at 4 k-points) and 14 s (81 k-points, bands at 3 k-points) on 16 vCPUs (AMD EPYC).", "HSE06+SOC single point with band energies (9 atoms, 48 k-points, bands at 4 k-points): 72 s on 16 vCPUs (AMD EPYC).", "Together these used 26 vCPU-minutes."]}}